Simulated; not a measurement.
{"formula": "Ce3GeO8", "space_group": "I-42m", "property": "refractive index and optical absorption", "method": {"name": "r²SCAN by independent particles, moved to HSE06's gap, without excitons, local fields, phonons or spin–orbit coupling", "program": "dft", "known_error": "In our tests on 54 crystals with direct gaps over 1.2 eV, it missed the refractive index measured below the gap by 3% on average, while Abbe numbers were about a quarter too high, and absorption near the edge was often only half the measured."}, "notes": ["r²SCAN misplaces the f levels of Ce, so the transitions from or to them are unreliable.", "The onsets share the error of HSE06's gap. In our three tests on gaps that end in an empty f level, HSE06 without spin–orbit coupling lay 0 to 1.1 eV above the measured optical gap.", "Coordinates of k are in the reciprocal axes of the conventional cell.", "The remaining notes are on the crystal's structure and ground state.", "The gap in r²SCAN is typically 20 to 30% too narrow, by our tests."], "caution": "Some of these results are doubtful; see the notes after them.", "structure": {"cell": {"a": 5.333, "c": 11.023}, "sites": [["Ce", "2a", 0, 0, 0], ["Ce", "4d", 0, 0.5, 0.25], ["Ge", "2b", 0, 0, 0.5], ["O", "8i", 0.1942, 0.1942, 0.1553], ["O", "8i", 0.1981, 0.1981, 0.4101]], "relaxed_in": "r²SCAN", "starting_structure": "a calculated one from the Alexandria database"}, "values": {"refractive_index_at_long_wavelengths": 2.3, "electronic_permittivity": 5.28, "refractive_index_at_589_nm": 2.43, "refractive_index_at_589_nm_by_polarisation": {"across c": 2.43, "along c": 2.45}, "birefringence_at_long_wavelengths": 0.012, "birefringence_at_589_nm": 0.021, "abbe_number": 11, "onset_of_direct_absorption_at_1_per_μm_eV": 3.42, "onset_above_band_gap_eV": 0.02, "onset_of_direct_absorption_at_10_per_μm_eV": 3.53, "direct_absorption_at_589_nm_per_μm": 0, "efficiency_of_an_ideal_solar_cell_0.5_μm_thick_by_direct_absorption_percent": 1.6}, "ground_state": {"method": "r²SCAN", "program": "dft", "energy_above_hull_meV_per_atom": 54, "magnetic_order": "none"}, "notes_on_the_results": {"notes": ["Every transition is moved up by 1.38 eV, which makes the least direct gap 3.41 eV, as in HSE06. That is also its band gap.", "The transition across r²SCAN's least direct gap, at a point near k = (0.58, 0, 0), is weak: its Kane energy 2|p|²/m is 0.03 eV, as a mean over polarisations (0.01 across c and 0.07 along c). No transition at that point up to 3.0 eV higher has a mean Kane energy of 1 eV.", "The polarisations' onsets lie close together: their spread, from where one reaches 1 per μm to where all do, is 0.01 eV.", "Up to 10 eV, the mean ε₂, smoothed by 0.1 eV, has a peak of 7.3 at 3.8 eV.", "Spin–orbit coupling, which is left out, narrows the least direct gap by 0.15 eV, and may move the onsets by as much."]}, "run_times": {"this_property": ["HSE06 single point with band energies (12 atoms, 75 k-points, bands at 7 k-points): 83 s on 16 vCPUs (Intel Xeon).", "r²SCAN single point with independent-particle optics (12 atoms, 147 k-points, 120 bands, k·p interpolation between the k-points): 77 s on 4 vCPUs (Intel Xeon).", "r²SCAN single point with independent-particle optics (12 atoms, 147 k-points, 1 k-point for the optics, 54 empty bands): 42 s on 4 vCPUs (Intel Xeon).", "Together these used 30 vCPU-minutes."]}}